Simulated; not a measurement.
{"formula": "MgZnO2", "space_group": "Pna2_1", "property": "large polarons", "method": {"name": "r²SCAN, by Fröhlich's model and Feynman's solution of it, from the band masses, the Born charges and the vibrations at Γ", "program": "dft", "known_error": "In our tests on six simple semiconductors and halides, the electrons' coupling lay within 20% of the value that follows from measurements in five (listed by Devreese, arXiv:cond-mat/0004497) and was half of it in CuCl (whose measured phonon we took from memory), and holes, edges of d or f bands and compounds of Pb, Bi or Po weren't tested."}, "notes": ["Masses are in electron masses, at the polar phonons' energy from each band edge, and α is the Fröhlich coupling. The model leaves out short-range forces, which can trap a carrier whatever its α.", "The remaining notes are on the crystal's structure and ground state.", "The gap in r²SCAN is typically 20 to 30% too narrow, by our tests."], "caution": "Some of these results are doubtful; see the notes after them.", "structure": {"cell": {"a": 5.644, "b": 6.494, "c": 5.154}, "sites": [["Mg", "4a", 0.0863, 0.1249, 0], ["Zn", "4a", 0.0825, 0.6251, -0.0002], ["O", "4a", 0.083, 0.1232, 0.6164], ["O", "4a", 0.0825, 0.6267, 0.6142]], "relaxed_in": "r²SCAN", "starting_structure": "a calculated one from the Alexandria database"}, "values": {"electron_frohlich_coupling": 1.15, "electron_polaron_binding_meV": 90, "electron_polaron_mass_m_e": 0.4, "hole_frohlich_coupling": 3.57, "hole_polaron_binding_meV": 289, "hole_polaron_mass_m_e": 9.5, "mean_longitudinal_polar_phonon_meV": 77}, "ground_state": {"method": "r²SCAN", "program": "dft", "energy_above_hull_meV_per_atom": 52, "magnetic_order": "none"}, "notes_on_the_results": {"notes": ["ε∞ is 3.38 and ε₀ is 7.03, and 1/ε∞ − 1/ε₀, as a mean over directions, is 0.153. The longitudinal polar modes that screen most lie between 66 and 83 meV.", "Electrons, at Γ: the conductivity mass is 0.32, and α uses ⟨√m⟩² = 0.32. Summed over the polar modes, α is 1.15, and with a mean phonon of 77 meV the length √(ħ/2mω) is 12.5 Å. The polaron is bound by 89.9 meV, and its mass is 0.40.", "Holes, at Γ: the conductivity mass is 4.2, and α uses ⟨√m⟩² = 3.0, over 3 bands. Summed over the polar modes, α is 3.57, and with a mean phonon of 77 meV the length √(ħ/2mω) is 4.0 Å. The polaron is bound by 289 meV, and its mass is 9.5. The bands' mixing, which is left out, would make the polaron heavier. By direction and band, the masses run from about 0.47 to 5.7 or more, so one mass stands for them only roughly. So heavy a carrier, with so short a length, may really be a small polaron, which this model doesn't describe.", "Each band within 0.12 eV of an edge is calculated out to 0.4 Å⁻¹ from it, and interpolated smoothly between the calculated directions. The conductivity mass is from the carriers' mean squared speed in those bands, by Boltzmann's weights. Their kT is set to two fifths of the phonons' energy, so that a parabolic band's current would be carried at that energy.", "For the coupling and the range of masses, a band is taken as a parabola in each direction, which understates α and the polaron's mass where it flattens further out. Where it doesn't reach the phonons' energy, the parabola is fitted where it comes nearest to that, and is rough. In the coupling, a split-off band counts by its Boltzmann factor at 300 K, or is left out if it's over 0.04 eV away and flat in some direction. A polaron's mass is the conductivity mass times the factor that Feynman's whole solution gives for the ellipsoid that best fits its band."]}, "run_times": {"this_property": ["r²SCAN DFPT Γ-point phonons, permittivity and Born charges with their ground state (16 atoms, 96 k-points, further k-points of its own for the field's response): 69 s on 16 vCPUs (AMD EPYC).", "r²SCAN single point with band energies (16 atoms, 48 k-points, bands at 56 k-points): 23 s on 4 vCPUs (AMD EPYC).", "Together these used 20 vCPU-minutes."]}}